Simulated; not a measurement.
{"series": "RhCp(CO)2* (Cp is cyclopentadienyl, C5H5), on the clean faces of conductors", "what_changes": "the face", "about": "These values are gathered from the members' own records, and the series may have further members that aren't given here. A pair of members is compared in the methods that have both. The methods disagree on it if two put it in opposite orders, each by more than any stated margin, and it's otherwise too close to tell if one is within that margin. Signs are counted likewise. A percentage is null where the mean size is within the margin. Agreement between methods doesn't show that they're right.", "quantities": [{"quantity": "the energy of RhCp(CO)2(g) → RhCp(CO)2*, in eV", "methods_and_checks": ["Plane-wave PAW DFT. rev-vdW-DF2 made the structures and vibrations, from starts that learned potentials proposed, and r²SCAN+rVV10, optB88-vdW and RPBE are single points on those structures. optB88-vdW is close kin to rev-vdW-DF2, so their agreement shows little, and RPBE has no dispersion, so it binds large fragments too weakly. A star marks what is adsorbed. Each fragment is alone in its cell on a clean face, where a film that grows is crowded and rough. Energies are electronic, with no zero-point energy unless they say so. Against 9 binding energies of H, O and small molecules on Ru, Rh and Ir, derived from measurements, the mean absolute error was 0.33 eV (29% of the mean size) in rev-vdW-DF2, 0.49 (43%) in r²SCAN+rVV10, 0.33 (29%) in optB88-vdW and 0.29 (25%) in RPBE. In rev-vdW-DF2, all of them were too strong. RPBE's error is mostly that of NH₃ and two alkanes, which it binds too weakly or not at all. In rev-vdW-DF2, 7 differences between them of over 0.2 eV (0.61 on average) were 25% off, and 100% had the right sign. So rev-vdW-DF2 missed our pass mark (0.2 eV and 25%, with differences under 50% off and 85% right in sign). Trends between faces are barely tested. No measured case had a halogen, a precursor or a large ligand, or was on Mo or a compound. In all 26 whole reactions that were checked against tabulated enthalpies (of metal halides, carbonyls and RuO₄), all four methods put the way from the gaseous precursor to the film too far uphill, by a mean 1.6 to 1.9 eV a molecule (47% to 57% of the mean size). Their spread doesn't show this error, and how it's shared among the steps is unknown."], "members": [{"member": "MnP-type RhSi(011)", "note": "In DFT 1 of its 4 starts didn't stay whole, and the lowest of those became Rh(CO)2* + (Cp)*, so this minimum may be a high and short-lived one, whose energy is no guide to how strongly the face binds it.", "rev-vdW-DF2": -1.97, "r²SCAN+rVV10": -2.22, "optB88-vdW": -2.02, "RPBE": -0.45}, {"member": "Rh(100)", "note": "It has a ring that lies on the slab, and holds its Rh by only one carbon, so it's well on the way to splitting.", "rev-vdW-DF2": -4.12, "r²SCAN+rVV10": -4.75, "optB88-vdW": -3.96, "RPBE": -1.67}, {"member": "Rh(111)", "rev-vdW-DF2": -3.17, "r²SCAN+rVV10": -3.64, "optB88-vdW": -3.18, "RPBE": -1.42}, {"member": "Rh(211)", "note": "It is 0.55 eV higher in rev-vdW-DF2 in the lowest pose found with no bond past the usual limit.", "rev-vdW-DF2": -4.8, "r²SCAN+rVV10": -5.38, "optB88-vdW": -4.64, "RPBE": -2.58}, {"member": "RhAl(110)", "rev-vdW-DF2": -2.64, "r²SCAN+rVV10": -2.98, "optB88-vdW": -2.59, "RPBE": -1.05}], "agreement": {"margin": 0.05, "all methods but RPBE": {"on_each_member's_sign": {"agree": 5, "disagree": 0}, "on_each_pair's_order": {"agree": 10, "disagree": 0}}, "all methods": {"on_each_member's_sign": {"agree": 5, "disagree": 0}, "on_each_pair's_order": {"agree": 10, "disagree": 0}}, "r²SCAN+rVV10 against rev-vdW-DF2": {"on_each_member's_sign": {"agree": 5, "disagree": 0}, "on_each_pair's_order": {"agree": 10, "disagree": 0}, "mean_difference": -0.454, "mean_absolute_difference_as_percent_of_the_mean_size": 13.6, "mean_absolute_difference_in_changes_between_members_as_percent_of_their_mean_size": 14.0}, "optB88-vdW against rev-vdW-DF2": {"on_each_member's_sign": {"agree": 5, "disagree": 0}, "on_each_pair's_order": {"agree": 10, "disagree": 0}, "mean_difference": 0.062, "mean_absolute_difference_as_percent_of_the_mean_size": 2.6, "mean_absolute_difference_in_changes_between_members_as_percent_of_their_mean_size": 8.3}, "RPBE against rev-vdW-DF2": {"on_each_member's_sign": {"agree": 5, "disagree": 0}, "on_each_pair's_order": {"agree": 10, "disagree": 0}, "mean_difference": 1.91, "mean_absolute_difference_as_percent_of_the_mean_size": 57.1, "mean_absolute_difference_in_changes_between_members_as_percent_of_their_mean_size": 34.9}}}]}